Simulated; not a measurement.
{"formula": "MgZr2Ru5B2", "space_group": "P4/mbm", "property": "Bader charges", "method": {"name": "r²SCAN, with Bader's analysis of the density", "program": "our DFT code", "known_error": "In our tests on over 100 crystals, our DFT code's and VASP's mean charges of an element differed by 0.01 e in the median, and by about 0.3 e at most, in perchlorates, where our DFT code's match a calculation with all the electrons."}, "notes": ["Sites are numbered by element in the order of the structure's list, and are given only where an element's atoms differ by 0.05 e or more.", "A Bader charge is not an oxidation state: in a salt it's usually smaller, and in an alloy it also counts how the atoms share the space.", "Our own script averages the atoms' charges, and gives any maximum of the density on a bond between two like atoms of a non-metal or metalloid to those atoms.", "Electrons between the atoms, as in an electride, count as an atom's unless the density has a maximum there."], "values": {"mean_charges_e": {"Mg": 1.56, "Zr": 1.68, "Ru": -0.85, "B": -0.34}, "charges_of_unlike_sites_e": {"Ru1": -0.49, "Ru2": -0.94}, "mean_basin_volumes_Å3": {"Mg": 5.0, "Zr": 12.5, "Ru": 18.1, "B": 7.7}}, "structure": {"cell": {"a": 9.368, "c": 3.103}, "sites": [["Mg", "2a", 0, 0, 0], ["Zr", "4g", 0.1752, 0.6752, 0], ["Ru", "2c", 0, 0.5, 0.5], ["Ru", "8j", 0.072, 0.2193, 0.5], ["B", "4g", 0.3748, 0.8748, 0]], "relaxed_in": "r²SCAN", "starting_structure": "a calculated one from the Alexandria database"}, "ground_state": {"method": "r²SCAN", "program": "our DFT code", "energy_above_hull_meV_per_atom": 17, "magnetic_order": "none"}, "run_times": {"this_property": ["Our DFT code, r²SCAN single point with Bader charges (20 atoms, 324 k-points): 26 s on 16 vCPUs (Intel Xeon)."]}}